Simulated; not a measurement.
{"formula": "LaZnIn", "space_group": "P6_3/mmc", "property": "magnetic ordering temperature, exchange couplings and magnons", "method": {"name": "r²SCAN linear response, with a classical Monte Carlo", "program": "The DFT code and UppASD 6.0.2"}, "notes": ["The spins are turned slightly, with all the electrons free to relax, and the energy is mapped on E = −Σ J e·e over pairs of unit vectors, so a positive J favours parallel spins.", "The Curie–Weiss temperature is much rougher than an ordering temperature, and can have the wrong sign where couplings compete.", "A coupling's neighbours are the number of such pairs that an atom of its first site has, on average.", "The remaining notes are on the crystal's structure and ground state.", "A real form can lie above another if it is made at high pressure or temperature. DFT can also misrank two forms, as r²SCAN puts rutile above anatase, and hcp Co above bcc."], "caution": "Some of these results are doubtful; see the notes after them.", "values": {"curie_temperature_K": 27, "mean_field_temperature_K": 31, "curie_weiss_temperature_K": 31, "model_keeps_the_order": true, "magnon_bandwidth_meV": 178, "mean_spins_with_what_they_induce_μB": {"La": 0.12}, "chief_couplings": [{"pair": "La–La", "distance_Å": 4.01, "neighbours": 2, "J_meV": 1.19}, {"pair": "La–La", "distance_Å": 4.74, "neighbours": 6, "J_meV": 0.22}, {"pair": "La–La", "distance_Å": 6.21, "neighbours": 12, "J_meV": 0.13}, {"pair": "La–La", "distance_Å": 8.02, "neighbours": 2, "J_meV": 0.22}, {"pair": "La–La", "distance_Å": 9.14, "neighbours": 12, "J_meV": 0.06}, {"pair": "La–La", "distance_Å": 9.32, "neighbours": 12, "J_meV": 0.04}]}, "structure": {"cell": {"a": 4.744, "c": 8.02}, "sites": [["La", "2a", 0, 0, 0], ["Zn", "2c", "1/3", "2/3", 0.25], ["In", "2d", "1/3", "2/3", 0.75]], "relaxed_in": "r²SCAN", "starting_structure": "a calculated one from the Materials Project"}, "ground_state": {"method": "r²SCAN", "program": "dft", "energy_above_hull_meV_per_atom": 39, "magnetic_order": "ferromagnetic", "kind_of_order_is_decided_in_this_method": false}, "notes_on_the_results": {"notes": ["No d or f shell in it has a moment of over 0.25 μB, so the model takes the atoms with the largest moments for its spins. Such moments needn't act as rigid spins, so its temperatures may be far off.", "In this calculation it is a metal.", "All of one atom's couplings add up to: La +7.89 meV. The model fades them out between 12 and 24 Å, and each sum is of the faded ones, though the chief couplings are given whole.", "In the model this order is stable against every small turn, so no spiral, canting or other order lies lower. But the DFT code, with all the couplings that its k-mesh gives and none faded out, warned that the order is unstable. So it is doubtful that the order holds, though the model keeps it.", "Moments this small change their size as they turn, which the model leaves out, so the temperatures may be wrong by a factor of two or more.", "The magnons are from linear spin-wave theory without anisotropy, and the stiffness D of ħω = Dq² is 779 meV Å², the geometric mean of three principal values that run from 530 to 1700. That is an exchange stiffness A of 0.46 pJ/m. But the long waves depend too much on distant couplings for that to be given as a value. The higher magnons would be broadened by the electrons' spin flips. The model holds these small moments at a fixed size, so its magnons may be far off.", "The response is on a k-mesh of 726 points, with a smearing of 0.1 eV.", "A metal's distant couplings converge slowly. In our test on 142 metals of up to 16 atoms, by the force theorem, a k-mesh 1.5 times as fine, with the couplings faded out by 36 Å, changed the mean-field temperature by a median 1%. It changed those stiffnesses and magnon speeds that we would give as values by a median 3%, and one in ten by over 14%, and it reversed the order's stability against small turns in 9 of the metals.", "The remaining notes are on the crystal's structure and ground state.", "The crystal lies 39 meV per atom above another structure of this formula, one from our own calculations in space group P6_3mc.", "DFT often gives a metal weak moments that the real one lacks, so this one's may not be real."]}, "run_times": {"this_property": ["r²SCAN single point (6 atoms, 144 k-points, spin-polarised, light settings): 21 s on 4 vCPUs (Intel Xeon).", "r²SCAN single point with exchange couplings (6 atoms, 726 k-points, spin-polarised): 10 min on 8 vCPUs (Intel Xeon).", "UppASD, classical Heisenberg Monte Carlo temperature scan with the model's ground state and spin waves (2 spins and 748 couplings per cell, supercells of some thousands of spins): 4.7 min on 2 vCPUs (Intel Xeon).", "Together these used 91 vCPU-minutes."]}}